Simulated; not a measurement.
{"formula": "Ca2Mg3Ga2", "space_group": "C2/m", "property": "plasma frequency and Fermi velocity", "method": {"name": "r²SCAN", "program": "The DFT code and BoltzTraP2 26.3.1", "known_error": "In our tests on 28 metals, its plasma frequencies missed the measured ones by 13% in the median and were mostly too high, most of all in the magnets Fe and FeSn, at 1.7 and 2.6 times the measured."}, "notes": ["BoltzTraP2 interpolated the bands from 947 irreducible k-points. The sums over the Fermi surface are at 300 K, without spin–orbit coupling. The plasma frequency is Drude's, unscreened. All electrons are taken to have one mean free path λ, which isn't calculated. Correlations that make electrons heavier are left out."], "values": {"plasma_frequency_eV": 4.16, "rms_fermi_velocity_1e5_m_per_s": 5.71, "resistivity_times_mean_free_path_1e-16_ohm_m2": 17.5, "lowest_plasma_frequency_eV": 3.54, "highest_plasma_frequency_eV": 4.82, "resistivity_times_mean_free_path_along_best_axis_1e-16_ohm_m2": 13.5, "resistivity_times_mean_free_path_along_worst_axis_1e-16_ohm_m2": 22.5}, "structure": {"cell": {"a": 10.921, "b": 4.483, "c": 7.693, "beta": 114.54}, "sites": [["Ca", "4i", 0.3558, 0, 0.2175], ["Mg", "2a", 0, 0, 0], ["Mg", "4i", 0.1282, 0, 0.4322], ["Ga", "4i", 0.3523, 0, 0.7948]], "relaxed_in": "r²SCAN", "starting_structure": "a calculated one from the Alexandria database"}, "ground_state": {"method": "r²SCAN", "program": "dft", "energy_above_hull_meV_per_atom": 37, "magnetic_order": "none"}, "notes_on_the_results": {"notes": ["The plasma frequency is 4.82 eV at 22° from [101], 4.03 along b and 3.54 along [10−1], with a root mean square of 4.16. On their own k-mesh, these sums have 0.50 states per eV and atom at the Fermi level.", "The resistivity times λ is 13.5 × 10⁻¹⁶ Ω m² at 23° from [101], 18.8 along b and 22.5 at 2° from [10−1], with a harmonic mean of 17.5."]}, "run_times": {"this_property": ["r²SCAN single point with band energies, 5 runs (7 atoms, 288 k-points): from 10 s (bands at 128 k-points) to 15 s (bands at 947 k-points) on 16 vCPUs (AMD EPYC), summing to 61 s.", "BoltzTraP2, band interpolation and Boltzmann transport, 3 runs (7 atoms, 6 bands): from 6 s (128 irreducible k-points) to 10 s (947 irreducible k-points) on 4 vCPUs (AMD EPYC), summing to 25 s.", "Together these used 18 vCPU-minutes."]}}